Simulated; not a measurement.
{"material": "amorphous SiO₂/largely crystalline HfO₂ with an oxide layer of 50% La and 50% Tm", "family": "dipole layers between amorphous silica and largely crystalline hafnia", "design": {"dopant": "La", "codopant": "Tm", "share": 50}, "added_cations_1e14_per_cm2": {"La": 3.63, "Tm": 3.63}, "method": "Learned potentials made this structure. NEP89 quenched the two films, and PET-MAD relaxed them, and then, with every mass set to 25 u, melted the middle of the stack at 5000 K, held it at 3200 K for 4.5 ps, cooled it to 1400 K in 9 ps and then to 100 K, and relaxed it. r²SCAN in our DFT code at 500 eV (PAW, Γ point, dipole correction) then relaxed it for up to 12 steps, towards 0.12 eV/Å. Atoms tagged 0 stayed where the potentials put them, and those tagged 2 moved as one body. The undoped stacks' and crystalline oxides' values were calculated beforehand in our DFT code, with the same PAW files. A threshold shift is the vacuum step of a blank, which is the same stack with a layer of HfO₂, less this stack's. The learned potential is poor for open 4f shells, so it melted Lu in place of Tm, and only the DFT relaxation tells the two apart. There Tm is trivalent, with its 4f electrons held in the core, so their levels are left out of the gap.", "check_against_measurements": "This method missed its check: for six elements, differences between mean shifts were 0.32 V off, where 0.25 was allowed and predicting no change gives 0.44. That supports a large change's direction, and not its size. The other quantities are unchecked. No measured shift was compared for Tm.", "limits": "There is no silicon channel, gate metal or fixed charge, and the layer was put at the interface by hand. The potentials have no explicit long-range electrostatics. PET-MAD's energies favour large dipoles more than r²SCAN's do, so it probably exaggerates differences between layers. The slab's free faces can set its gap. The melt's height is fixed by an assumed volume for each oxide, which the added thickness mostly repeats.", "note": "This is one small glass. Its step scatters from glass to glass by 0.6 to 1.2 V, depending on the layer, so only the mean of many is a prediction. A state's shares are as our DFT code divides it among the atoms, and another division would give other shares.", "caution": "Some of these results are doubtful; see the notes after them.", "zero_of_the_shifts": "The blank only adds HfO₂ to HfO₂, which should shift nothing, yet its vacuum step lies 0.26 ± 0.05 V from that of the stack with no layer, for an unknown cause. So the zero of these shifts is unsure by about that much, and those from the blank were mostly more negative than the measured ones.", "threshold_shift_of_all_cells_V": {"mean": -0.441, "standard_error": 0.075, "cells": 128, "mean_from_the_stack_with_no_layer": -0.177}, "r2SCAN": {"vacuum_step_hafnia_less_silica_eV": -0.453, "slab_gap_eV": 3.733, "highest_filled_state_shares": {"O": 0.96, "Si": 0.0, "Hf": 0.04, "La": 0.0, "Tm": 0.0}, "lowest_empty_state_shares": {"O": 0.41, "Si": 0.0, "Hf": 0.57, "La": 0.01, "Tm": 0.01}, "threshold_shift_V": -0.574, "largest_force_left_eV_per_angstrom": 0.213, "dopants": {"La": {"effective_coordination_number": 4.43, "oxygen_bond_angstrom": 2.325, "share_of_its_oxygens_on_Si": 0.5, "share_of_its_oxygens_on_Hf": 0.5}, "Tm": {"effective_coordination_number": 5.75, "oxygen_bond_angstrom": 2.223, "share_of_its_oxygens_on_Si": 0.35, "share_of_its_oxygens_on_Hf": 0.65}}, "Si_O_Si_bridges": 43, "oxygens_on_one_Si": 11, "O_O_bonds": 0}, "structure_from_the_learned_potentials": {"cell_angstrom": [10.5, 10.5, 29.0], "elements": "O Si O Si O O O O O O Si O Si O O O O Si O Si O O O Si O O Si O O O O Si Si Si O O Si O Si O O O O O O O Si Si Si O Si O Si Si O Si O O O O Si O Si Si O O O O O O Si O O Hf O O O O O O O Hf O O Hf O O Hf Hf Hf Hf O O O O O Hf O O O O O Hf O Hf Hf Hf O Hf O Hf Hf O O O Hf O Hf Hf O O O O Hf O O O O O O Hf O O Hf O O Hf O O Hf Hf O O O La O Tm O O O O La O O O Tm Tm O Tm La O O O La", "tags": "10001100010110110101101110011001111100011100111000100111100001000000010011211212221112221112221121211221212112211211211221221222211222112112221111111111111111111111", "positions_angstrom": [[1.173, 3.651, 9.882], [8.499, 0.38, 6.442], [6.005, 5.307, 8.035], [9.253, 5.872, 6.977], [8.149, 1.918, 11.785], [7.064, 3.515, 9.81], [2.183, 1.842, 8.223], [8.112, 10.235, 7.886], [0.698, 2.908, 6.303], [6.346, 8.99, 9.503], [9.8, 2.844, 7.15], [10.114, 5.676, 10.217], [0.992, 2.138, 9.354], [5.594, 0.103, 7.416], [3.169, 2.699, 11.839], [9.761, 0.068, 12.414], [1.512, 9.627, 7.892], [6.352, 7.676, 10.528], [10.091, 1.973, 8.486], [9.046, 6.858, 9.868], [4.514, 4.029, 9.941], [7.318, 10.379, 5.43], [6.563, 0.968, 9.764], [4.474, 3.57, 11.537], [6.723, 7.863, 12.117], [7.854, 5.862, 6.145], [1.434, 7.113, 6.128], [1.866, 9.855, 12.272], [2.843, 8.492, 9.852], [1.994, 0.681, 5.863], [9.397, 4.352, 7.516], [2.004, 8.57, 13.478], [0.79, 0.607, 12.187], [1.032, 5.064, 10.665], [0.761, 7.437, 13.238], [2.344, 6.003, 10.404], [5.011, 2.874, 6.227], [5.503, 6.865, 5.927], [4.252, 7.87, 5.935], [7.438, 6.506, 10.142], [0.928, 9.505, 14.475], [1.068, 1.087, 10.596], [9.069, 6.907, 8.241], [4.816, 9.271, 5.219], [9.356, 8.154, 10.729], [3.098, 7.728, 12.388], [6.967, 2.191, 10.755], [2.5, 8.381, 8.283], [2.096, 2.129, 6.619], [8.59, 2.023, 6.42], [3.28, 7.242, 10.883], [5.71, 4.23, 5.646], [5.738, 3.947, 8.911], [0.302, 5.843, 13.456], [9.235, 6.038, 13.09], [8.459, 0.928, 13.103], [1.01, 4.878, 12.28], [1.685, 7.072, 7.748], [0.053, 6.23, 6.009], [9.991, 10.393, 6.136], [1.025, 9.971, 6.362], [4.812, 4.7, 12.585], [6.66, 10.376, 8.598], [6.28, 5.552, 6.434], [3.852, 8.416, 7.402], [5.303, 1.534, 5.345], [3.381, 3.003, 6.193], [5.571, 2.79, 7.772], [1.128, 8.597, 5.533], [1.003, 1.73, 13.261], [5.718, 0.02, 5.793], [2.946, 6.941, 5.442], [8.35, 6.67, 17.618], [6.333, 4.473, 19.597], [6.324, 9.416, 21.961], [3.266, 1.184, 14.985], [1.065, 5.787, 19.986], [6.321, 4.169, 21.962], [5.404, 6.571, 14.85], [8.074, 3.843, 23.773], [8.073, 9.094, 23.774], [4.572, 5.283, 22.256], [6.314, 1.399, 17.563], [0.891, 0.043, 20.153], [9.617, 6.176, 19.156], [9.822, 9.417, 21.958], [1.08, 1.401, 23.721], [8.072, 0.032, 22.248], [7.739, 8.157, 16.525], [3.034, 2.846, 19.987], [3.942, 8.13, 16.559], [9.826, 1.442, 21.767], [4.574, 1.401, 23.72], [2.82, 4.17, 21.963], [4.758, 10.083, 12.696], [8.622, 9.737, 17.175], [4.574, 0.031, 22.249], [2.957, 8.016, 18.558], [1.071, 3.841, 23.781], [1.006, 2.23, 16.09], [2.623, 4.254, 18.512], [6.323, 6.693, 21.771], [2.822, 7.947, 23.352], [8.054, 5.404, 20.158], [2.822, 2.694, 23.348], [1.678, 0.276, 15.753], [9.823, 2.696, 23.349], [4.089, 6.229, 17.35], [9.51, 2.32, 19.994], [1.068, 9.094, 23.775], [1.073, 5.281, 22.255], [9.917, 9.934, 18.706], [4.654, 0.107, 20.047], [2.825, 1.447, 21.76], [7.619, 2.876, 19.716], [2.908, 6.168, 19.268], [4.568, 3.841, 23.776], [5.276, 5.034, 16.145], [0.981, 3.147, 17.832], [9.826, 4.166, 21.962], [8.066, 1.404, 23.718], [4.533, 5.347, 20.15], [1.079, 6.653, 23.724], [1.071, 0.033, 22.247], [5.044, 2.807, 19.758], [2.827, 6.697, 21.768], [2.821, 9.421, 21.966], [9.822, 6.693, 21.771], [8.074, 6.653, 23.726], [3.123, 8.416, 14.76], [6.326, 1.153, 19.546], [6.321, 1.443, 21.762], [4.574, 9.09, 23.774], [6.324, 7.945, 23.353], [0.994, 10.02, 17.514], [6.9, 4.189, 15.141], [9.823, 7.949, 23.35], [10.035, 8.076, 19.191], [4.024, 3.581, 15.892], [6.321, 2.696, 23.346], [8.075, 5.283, 22.253], [4.573, 6.65, 23.73], [6.405, 4.419, 17.698], [0.954, 2.918, 19.985], [2.334, 3.351, 14.092], [5.616, 2.352, 11.633], [2.67, 10.046, 19.066], [9.883, 1.688, 18.194], [8.625, 1.802, 14.422], [0.836, 5.132, 14.771], [9.949, 4.365, 18.054], [3.853, 0.422, 11.138], [5.807, 8.758, 16.316], [3.469, 10.083, 16.987], [4.85, 7.032, 10.499], [5.846, 8.801, 13.881], [9.077, 8.396, 12.823], [2.774, 1.712, 18.386], [4.314, 1.62, 16.744], [8.153, 2.744, 16.417], [8.261, 0.376, 20.019], [7.538, 10.134, 13.331], [7.912, 7.846, 14.609], [6.945, 5.52, 13.306]]}, "structure_after_r2SCAN": {"cell_angstrom": [10.5, 10.5, 29.0], "elements": "O Si O Si O O O O O O Si O Si O O O O Si O Si O O O Si O O Si O O O O Si Si Si O O Si O Si O O O O O O O Si Si Si O Si O Si Si O Si O O O O Si O Si Si O O O O O O Si O O Hf O O O O O O O Hf O O Hf O O Hf Hf Hf Hf O O O O O Hf O O O O O Hf O Hf Hf Hf O Hf O Hf Hf O O O Hf O Hf Hf O O O O Hf O O O O O O Hf O O Hf O O Hf O O Hf Hf O O O La O Tm O O O O La O O O Tm Tm O Tm La O O O La", "tags": "10001100010110110101101110011001111100011100111000100111100001000000010011211212221112221112221121211221212112211211211221221222211222112112221111111111111111111111", "positions_angstrom": [[1.119, 3.726, 9.855], [8.499, 0.38, 6.442], [6.005, 5.307, 8.035], [9.253, 5.872, 6.977], [8.223, 2.125, 11.672], [7.058, 3.558, 9.795], [2.183, 1.842, 8.223], [8.112, 10.235, 7.886], [0.698, 2.908, 6.303], [6.306, 8.987, 9.428], [9.8, 2.844, 7.15], [10.046, 5.715, 10.207], [0.978, 2.199, 9.355], [5.594, 0.103, 7.416], [3.066, 2.619, 11.619], [9.751, 0.213, 12.432], [1.512, 9.627, 7.892], [6.334, 7.756, 10.52], [10.091, 1.973, 8.486], [9.007, 6.912, 9.85], [4.487, 4.048, 9.89], [7.318, 10.379, 5.43], [6.574, 0.989, 9.744], [4.363, 3.512, 11.446], [6.857, 7.986, 12.046], [7.854, 5.862, 6.145], [1.434, 7.113, 6.128], [1.851, 9.919, 12.172], [2.865, 8.49, 9.84], [1.994, 0.681, 5.863], [9.397, 4.352, 7.516], [2.01, 8.715, 13.423], [0.806, 0.692, 12.204], [0.981, 5.148, 10.633], [0.64, 7.654, 13.255], [2.336, 6.012, 10.337], [5.011, 2.874, 6.227], [5.503, 6.865, 5.927], [4.252, 7.87, 5.935], [7.399, 6.549, 10.126], [1.112, 9.676, 14.501], [1.002, 1.182, 10.613], [9.069, 6.907, 8.241], [4.816, 9.271, 5.219], [9.342, 8.249, 10.612], [2.907, 7.635, 12.382], [6.954, 2.225, 10.724], [2.5, 8.381, 8.283], [2.096, 2.129, 6.619], [8.59, 2.023, 6.42], [3.261, 7.242, 10.898], [5.71, 4.23, 5.646], [5.738, 3.947, 8.911], [0.178, 6.066, 13.447], [9.11, 6.222, 13.074], [8.432, 1.137, 13.011], [0.904, 5.073, 12.262], [1.685, 7.072, 7.748], [0.053, 6.23, 6.009], [9.991, 10.393, 6.136], [1.025, 9.971, 6.362], [4.511, 4.647, 12.539], [6.66, 10.376, 8.598], [6.28, 5.552, 6.434], [3.852, 8.416, 7.402], [5.303, 1.534, 5.345], [3.381, 3.003, 6.193], [5.571, 2.79, 7.772], [1.128, 8.597, 5.533], [1.075, 1.73, 13.368], [5.718, 0.02, 5.793], [2.946, 6.941, 5.442], [8.465, 7.362, 17.423], [6.4, 5.28, 19.239], [6.374, 10.281, 21.64], [3.406, 1.712, 14.649], [1.142, 6.546, 19.762], [6.372, 5.034, 21.641], [5.574, 6.834, 14.308], [8.124, 4.708, 23.452], [8.124, 9.96, 23.453], [4.622, 6.149, 21.935], [6.328, 2.076, 17.277], [0.925, 0.862, 19.849], [9.706, 6.951, 18.951], [9.873, 10.283, 21.636], [1.13, 2.266, 23.4], [8.122, 0.897, 21.926], [7.78, 8.842, 16.405], [3.092, 3.613, 19.678], [3.89, 8.815, 16.416], [9.876, 2.308, 21.445], [4.624, 2.266, 23.399], [2.87, 5.036, 21.642], [4.758, 9.749, 12.027], [8.56, 10.517, 16.992], [4.624, 0.896, 21.927], [3.002, 8.766, 18.337], [1.121, 4.706, 23.46], [1.152, 2.809, 15.82], [2.665, 5.028, 18.238], [6.373, 7.559, 21.45], [2.872, 8.812, 23.031], [8.076, 6.22, 19.87], [2.872, 3.559, 23.027], [1.714, 0.856, 15.385], [9.873, 3.562, 23.028], [4.04, 6.886, 17.006], [9.596, 3.202, 19.631], [1.118, 9.959, 23.454], [1.123, 6.147, 21.934], [9.962, 10.713, 18.426], [4.678, 0.952, 19.741], [2.875, 2.312, 21.439], [7.672, 3.682, 19.269], [2.961, 6.91, 18.998], [4.619, 4.706, 23.455], [5.216, 5.611, 15.822], [1.085, 3.891, 17.475], [9.876, 5.031, 21.641], [8.116, 2.269, 23.397], [4.624, 6.188, 19.829], [1.129, 7.519, 23.403], [1.122, 0.899, 21.926], [5.11, 3.635, 19.416], [2.878, 7.562, 21.447], [2.871, 10.287, 21.645], [9.872, 7.558, 21.45], [8.125, 7.518, 23.405], [3.376, 8.754, 14.487], [6.382, 1.963, 19.27], [6.371, 2.309, 21.441], [4.624, 9.956, 23.453], [6.374, 8.81, 23.032], [1.016, 10.776, 17.216], [6.666, 4.389, 14.861], [9.873, 8.814, 23.029], [10.183, 8.846, 18.87], [3.861, 4.224, 15.695], [6.371, 3.561, 23.025], [8.125, 6.148, 21.932], [4.623, 7.516, 23.409], [6.437, 5.275, 17.337], [1.055, 3.668, 19.666], [2.366, 3.728, 13.869], [5.599, 2.4, 11.597], [2.689, 10.821, 18.801], [9.973, 2.438, 17.88], [8.666, 2.046, 14.289], [0.72, 5.377, 14.768], [10.02, 5.037, 17.989], [3.764, 0.426, 10.787], [5.793, 9.151, 16.113], [3.477, 10.775, 16.702], [4.86, 7.033, 10.601], [5.801, 8.987, 13.699], [9.015, 8.562, 12.71], [2.826, 2.472, 18.089], [4.341, 2.276, 16.441], [8.138, 3.194, 16.184], [8.303, 1.202, 19.726], [7.34, 10.49, 13.091], [7.98, 8.422, 14.557], [6.824, 5.515, 12.906]]}, "notes_on_the_results": {"known_limit": "Where our DFT code holds a lanthanide's 4f shell in the core, it uses pslibrary's PAW files with an added f projector. That projector was set by agreement with VASP, so a repeat in VASP isn't wholly independent. "}, "run_times": ["melt and quench of 2 cells with the learned potential PET-MAD, 64 runs (164 atoms): 2,121 to 5,505 s each on 4 vCPUs (AMD EPYC, Intel Xeon).", "r²SCAN relaxation in our DFT code, 128 runs (164 atoms): 119 to 1,366 s each on 16 vCPUs (AMD EPYC, Intel Xeon).", "HSE06 single point in our DFT code, 4 runs (164 atoms): 464 to 1,400 s each on 16 vCPUs (AMD EPYC, Intel Xeon)."]}